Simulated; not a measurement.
{"formula": "Tl3Ni2CoF9", "space_group": "P-3m1", "property": "altermagnetism and spin splitting", "method": {"name": "r²SCAN+U (U = 2.4 eV on Ni and 2.3 eV on Co)", "program": "dft", "known_error": "Its classing of a given order agreed with a second analysis for all 137 antiferromagnets in our tests, so it is as sure as the calculated order and structure."}, "notes": ["In the calculated order, spins are opposed in all of the Ni–Ni pairs at 4.09 Å and in all of the Co–Ni pairs at 4.11 Å. The real crystal's pattern can be another.", "The values leave out spin–orbit coupling.", "The remaining notes are on the crystal's structure and ground state.", "In our tests on five chlorides and bromides, the gap in r²SCAN with a U was up to 1.5 eV too narrow. We have tested no fluoride, whose gap may be several eV too narrow.", "r²SCAN+U can choose the wrong magnetic order, or give one to a crystal that really has none."], "structure": {"cell": {"a": 5.805, "c": 7.102}, "sites": [["Tl", "1a", 0, 0, 0], ["Tl", "2d", "1/3", "2/3", 0.3325], ["Ni", "2d", "1/3", "2/3", 0.8344], ["Co", "1b", 0, 0, 0.5], ["F", "3e", 0.5, 0, 0], ["F", "6i", 0.1684, 0.8316, 0.6678]], "relaxed_in": "r²SCAN+U (U = 2.4 eV on Ni and 2.3 eV on Co)", "starting_structure": "a calculated one from the Alexandria database"}, "values": {"is_altermagnet": false, "largest_spin_moment_within_a_sphere_μB": 2.65}, "ground_state": {"method": "r²SCAN+U", "program": "dft", "energy_above_hull_meV_per_atom": 0, "magnetic_order": "antiferromagnetic"}, "notes_on_the_results": {"notes": ["It isn't an altermagnet, since a translation takes one spin's atoms to the other's, which makes the two spins' bands the same at every k-point. None of the orders that were searched is one."]}}